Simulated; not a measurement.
{"formula": "PbFe2(AsO4)2(OH)2", "space_group": "C2/m", "property": "surface energy and band edges", "of": {"face": "(2 0 -1)", "termination": "O, with O at 1.38 Å, As at 1.60 Å, H at 1.91 Å and O at 2.19 Å beneath it as cut"}, "method": {"name": "r²SCAN+U (U = 2.5 eV on Fe) on a slab, with HSE06 for the band edges that are marked so", "program": "dft", "known_error": "Magnets with a gap are untested, and on ten faces of other crystals ionisation energies were on average 0.8 eV too low in r²SCAN and 0.4 eV off in HSE06, and up to 1.7 and 1.1 too low. No slab in those tests had a U."}, "notes": ["The slab was started in the crystal's magnetic order, and no other was tried at the face.", "The band edges are the crystal's own, and leave out the face's states in the gap.", "The moments are sizes, for each element's outermost atoms, however deep those lie. Each is within a sphere whose radius is about 0.4 of its atom's shortest bond, so a change in that bond at the face changes the value by that alone.", "The cut isn't flat, but goes round some atoms.", "With a U, the d or f electrons at a face may have several states, and no other was sought.", "The slab is bare and stoichiometric. A learned potential (PET-OMat) chose its cut and starting positions, from which r²SCAN+U relaxed it, with its middle held. A reconstruction may have been missed.", "The remaining notes are on the crystal's structure and ground state.", "In our tests on oxides, the gap in r²SCAN with a U missed measured ones by 0.5 eV on average, and was about as often too wide as too narrow.", "r²SCAN+U can choose the wrong magnetic order, or give one to a crystal that really has none."], "caution": "Some of these results are doubtful; see the notes after them.", "values": {"surface_energy_J_per_m2": 0.68, "ionisation_energy_eV": 8.53, "electron_affinity_eV": 6.23, "ionisation_energy_hse06_eV": 9.24, "electron_affinity_hse06_eV": 6.02, "gap_at_face_eV": 2.18, "filled_surface_states_above_valence_top_eV": 0.12, "tensile_surface_stress_averaged_over_directions_N_per_m": 0.3, "outer_atoms_move_out_from_slab_middle_A": {"O": -1.96}, "moment_within_spheres_of_topmost_atoms_μB": {"Fe": 3.99}, "their_moment_within_spheres_in_the_crystal_μB": {"Fe": 3.99}}, "structure": {"cell": {"a": 9.109, "b": 6.23, "c": 7.624, "beta": 114.01}, "sites": [["Pb", "2a", 0, 0, 0], ["Fe", "4f", 0.25, 0.25, 0.5], ["H", "4i", 0.2156, 0, 0.7383], ["As", "4i", 0.4194, 0, 0.2155], ["O", "4i", 0.1776, 0, 0.5983], ["O", "4i", 0.283, 0, 0.991], ["O", "4i", 0.3121, 0, 0.3591], ["O", "8j", 0.0353, 0.2761, 0.269]], "relaxed_in": "r²SCAN+U (U = 2.5 eV on Fe)", "starting_structure": "a measured one from the Crystallography Open Database", "slab": {"atoms": 170, "thickness_A": 22.3, "surface_cell": {"a": 6.23, "b": 14.23, "gamma": 90.0}}}, "ground_state": {"method": "r²SCAN+U", "program": "dft", "energy_above_hull_meV_per_atom": 6, "magnetic_order": "antiferromagnetic"}, "notes_on_the_results": {"notes": ["Relaxing moves O atoms by up to 2.8 Å, so the values are of a face that has rearranged, and may no longer end as it was cut.", "The cut breaks 9.0 Fe–O (2.10 Å) and 4.5 Pb–O (2.61 Å) bonds per nm², besides 4.5 Pb–O (3.04 Å) contacts, for the two new faces together.", "The values leave out spin–orbit coupling, which takes the crystal's gap from 2.29 to 2.27 eV, and can move both band edges.", "Another cut of this face gives 0.66 J/m²."]}, "run_times": {"this_property": ["The learned potential PET-OMat, first guess at the structure, which DFT may not use (34 atoms): 10 s on 4 vCPUs (AMD EPYC).", "The learned potential PET-OMat, screening and relaxations of candidate slabs, 8 runs: from 9 s (at most 96 atoms) to 15 min (at most 200 atoms, 8 faces) on 16 vCPUs (AMD EPYC), summing to 38 min.", "r²SCAN+U relaxation in a fixed cell, 8 runs (spin-polarised, cell with vacuum): from 50 s (68 atoms, 6 k-points, 6 steps) to 9.2 min (170 atoms, 6 k-points, 8 steps) on 16 vCPUs, summing to 32 min.", "r²SCAN+U single point, 18 runs (spin-polarised): from 12 s (34 atoms, 48 k-points) to 9.6 min (170 atoms, 9 k-points, cell with vacuum) on 16 vCPUs, summing to 35 min.", "r²SCAN+U single point (170 atoms, 36 k-points, spin-polarised, cell with vacuum): 20 min on 32 vCPUs (AMD EPYC).", "r²SCAN+U single point with band energies, 5 runs (spin-polarised): from 12 s (34 atoms, 24 k-points, bands at 1 k-point) to 16 min (170 atoms, 8 k-points, bands at 14 k-points, cell with vacuum) on 16 vCPUs, summing to 37 min.", "HSE06 single point with band energies (34 atoms, 24 k-points, bands at 1 k-point, spin-polarised): 67 s on 16 vCPUs (AMD EPYC).", "HSE06 single point, 4 runs (spin-polarised, cell with vacuum): from 2.1 min (102 atoms, 2 k-points) to 7.2 min (136 atoms, 2 k-points) on 16 vCPUs (AMD EPYC), summing to 15 min.", "Together these used 53 vCPU-hours.", "These runs were for 5 cuts of its faces together."]}}